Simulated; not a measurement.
{"formula": "MgCoRu2C", "space_group": "P4/mmm", "property": "relaxed structure and formation energy", "method": {"name": "r²SCAN", "program": "dft", "known_error": "On magnetic metals in our tests, it missed measured formation enthalpies by 0.08 eV per atom and volumes by 2% on average. Its competing phases and elements may have used any of our builds. Put on one zero, their energies agreed within 0.13 meV per atom in nine of ten, but about one magnetic run in fifty ended in another state."}, "notes": ["A learned potential took the relaxation's first steps, and DFT finished it. No distortion of lower symmetry was looked for, except any that an order of spins or orbitals brings, so the crystal may be unstable against one.", "The hull is built from a list of measured and predicted phases of these elements, in the same method. Most of those were relaxed by a learned potential and then loosely by DFT, which in a few left the potential's cell as it was.", "In our tests the cohesive energies of 22 transition metals missed by 0.4 eV per atom on average, and a compound carries its elements' errors in proportion.", "The states at the Fermi level are averaged over about 0.1 eV.", "Our list of phases has no other structure of this formula, so none was compared.", "r²SCAN puts the magnetic metals Cr, Fe and Co too low in energy beside many of their compounds, so one that has been made can seem unstable, most of all where that element is among its competing phases. In our tests, the formation energies of CoSb, Co₂P, Zr₂Co, HfCo₂, FeGe, FeSi and Cr₃Si lay about 0.1 to 0.2 eV per atom above measured ones, but those of Pt's alloys with Cr or Fe (CrPt₃, FePt, FePt₃ and Fe₃Pt) lay about as far below.", "r²SCAN can give a metal moments that are too large, or that the real one lacks, and can choose the wrong order."], "structure": {"cell": {"a": 4.042, "c": 3.793}, "sites": [["Mg", "1a", 0, 0, 0], ["Co", "1c", 0.5, 0.5, 0], ["Ru", "2e", 0, 0.5, 0.5], ["C", "1d", 0.5, 0.5, 0.5]], "relaxed_in": "r²SCAN", "before_relaxation": {"source": "a calculated one from the Alexandria database", "space_group": "P4/mmm", "cell": {"a": 4.065, "c": 3.785}, "sites": [["Mg", "1a", 0, 0, 0], ["Co", "1c", 0.5, 0.5, 0], ["Ru", "2e", 0, 0.5, 0.5], ["C", "1d", 0.5, 0.5, 0.5]]}}, "values": {"formation_energy_eV_per_atom": 0.046, "energy_above_hull_meV_per_atom": 92, "cohesive_energy_eV_per_atom": 5.28, "band_gap_eV": 0.0, "states_at_fermi_level_per_eV_per_atom": 0.7, "unenhanced_sommerfeld_coefficient_mJ_per_K2_per_mol_of_atoms": 1.64, "density_g_per_cm3": 7.97, "volume_Å3_per_atom": 12.39, "magnetic_order": "antiferromagnetic", "kind_of_order_is_decided_in_this_method": true, "net_moment_μB_per_formula_unit": 0.0, "dimensions_of_bonding": 3, "is_polar": false, "nearest_neighbours_Å": {"Co–C": 1.9, "Ru–C": 2.02, "Mg–Ru": 2.77}, "neighbours": {"Mg": "8 Ru at 2.77 Å and 4 Co at 2.86 Å [cuboctahedron]", "Co": "2 C at 1.90 Å (180° apart), 8 Ru at 2.77 Å and 4 Mg at 2.86 Å", "Ru": "2 C at 2.02 Å (180° apart), 4 Mg at 2.77 Å, 4 Co at 2.77 Å and 4 Ru at 2.86 Å", "C": "2 Co at 1.90 Å and 4 Ru at 2.02 Å [CCo₂Ru₄ octahedron]"}, "shortest_distances_of_other_pairs_Å": {"Mg–Mg": 3.79, "Co–Co": 3.79}, "lowest_mixture_of_other_formulas": [{"formula": "Mg3Ru2", "space_group": "P4_132", "share_of_atoms": 0.333, "formation_energy_eV_per_atom": -0.138, "structure_is_from": "the Materials Project"}, {"formula": "Ru", "share_of_atoms": 0.267}, {"formula": "C", "share_of_atoms": 0.2}, {"formula": "Co", "share_of_atoms": 0.2}], "energy_above_that_mixture_meV_per_atom": 92}, "notes_on_the_results": {"notes": ["The formation energy is relative to hcp Mg, ferromagnetic fcc Co (lower in r²SCAN than its usual form), hcp Ru and graphite."]}, "run_times": {"relaxation_and_ground_state": ["The learned potential PET-OMat, first guess at the structure, which DFT may not use (5 atoms): 6 s on 4 vCPUs (AMD EPYC).", "r²SCAN single point, 15 runs: from 6 s (5 atoms, 490 k-points, light settings) to 38 s (10 atoms, 648 k-points, spin-polarised) on 4 vCPUs (Intel Xeon), summing to 4.4 min.", "r²SCAN relaxation (5 atoms, 588 k-points, spin-polarised, 5 steps): 20 s on 4 vCPUs (Intel Xeon).", "r²SCAN relaxation, 3 runs (10 atoms, spin-polarised): from 10 s (7×7×7 k-mesh, 6 steps) to 18 s (7×7×7 k-mesh, 5 steps) on 16 vCPUs, summing to 42 s.", "r²SCAN single point with band energies (10 atoms, 648 k-points, bands at 165 k-points, spin-polarised): 37 s on 16 vCPUs (Intel Xeon).", "Together these used 40 vCPU-minutes."]}}